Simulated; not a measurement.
{"formula": "InAlAs2", "space_group": "P-4m2", "property": "point defect", "of": {"defect": "As vacancy"}, "method": {"name": "HSE06 supercell at one k-point, with the atoms held where r²SCAN+rVV10 left them after a search in PBEsol, and corrected for its size", "program": "VASP 6.6.1, with our DFT code for the band gap and the permittivities, and pydefect 0.10.1 for the correction", "known_error": "Seven anion vacancies' levels were 0.5 eV from measured ones on average."}, "notes": ["Charges from +3 to −3 were calculated, in a supercell of 48 atoms whose images lie 11.0 Å apart. There, at one mean-value k-point, away from Γ, VASP relaxed 19 defect structures with PBEsol, and then, with r²SCAN+rVV10, the best at each charge that the defect held. A relaxation stops, often at its first step in the second functional, once it is predicted to gain under 4 meV more in the first or 8 meV in the second, and that gain is counted. One that runs out of steps may have up to 50 meV left. The size correction (after Kumagai and Oba) uses a static permittivity of 12.1 to 12.3 by axis.", "The remaining notes are on the crystal's structure and ground state.", "The gap in r²SCAN+rVV10 is typically 20 to 30% too narrow, by our tests."], "caution": "The crystal's structure or ground state is in some doubt; see the notes after the results.", "values": {"host_band_gap_eV": 1.53, "stable_charges": [1, -1], "further_charges_may_be_stable": true, "transition_levels": [{"charges": "+1/-1", "above_valence_band_eV": 1.17, "below_conduction_band_eV": 0.35}]}, "structure": {"cell": {"a": 4.144, "c": 5.875}, "sites": [["In", "1a", 0, 0, 0], ["Al", "1c", 0.5, 0.5, 0.5], ["As", "2g", 0, 0.5, 0.2714]], "relaxed_in": "r²SCAN+rVV10", "starting_structure": "a calculated one, made by putting other elements into a structure from the Materials Project or the Crystallography Open Database and relaxing it with the learned potential PET-OMat"}, "ground_state": {"method": "r²SCAN+rVV10", "program": "our DFT code", "energy_above_hull_meV_per_atom": 12, "magnetic_order": "none"}, "notes_on_the_results": {"notes": ["VASP then ran HSE06 on seven of the defect's structures and on the perfect cell, with the atoms held. Those are the states that were stable in r²SCAN or might become so, and the hybrid hasn't tested any other charge. The valence-band top is the perfect cell's highest level, moved by r²SCAN's step from its k-point to the true top, and the gap of 1.5 eV is HSE06's by our DFT code.", "As the Fermi level rises through the gap, the defect's charge goes from +1 to −1. (+1/−1) lies 1.17 eV above the valence-band top and 0.35 eV below the conduction-band bottom. It takes more than one electron at once, but there the charge 0 lies 0.05 eV higher, so near that a negative U isn't shown.", "Counting from the valence-band top, the study from r²SCAN+rVV10's energies, in the same gap, has (+1/−1) at 1.07 eV.", "At a charge of +1, its 2 nearest Al (at first 2.47 Å away) move about 0.5 Å outwards, and its 2 nearest In (at first 2.61 Å away) move about 0.45 Å inwards. At a charge of −1, its 2 nearest Al (at first 2.47 Å away) move about 0.35 Å inwards, and its 2 nearest In (at first 2.61 Å away) move about 0.35 Å inwards.", "The remaining notes are on the crystal's structure and ground state.", "Another structure of this formula, one from Alexandria in space group I-42d, lies 12 meV per atom below the crystal."]}, "run_times": {"this_property": ["Our DFT code, r²SCAN single point, 2 runs (4 atoms): 4 s (96 k-points) and 5 s (392 k-points) on 4 vCPUs (AMD EPYC).", "Our DFT code, r²SCAN single point with band energies, 3 runs (4 atoms): from 3 s (96 k-points, bands at 14 k-points) to 5 s (96 k-points, bands at 78 k-points) on 4 vCPUs (AMD EPYC), summing to 12 s.", "Our DFT code, HSE06 single point with band energies (4 atoms, 245 k-points, bands at 4 k-points): 38 s on 16 vCPUs (AMD EPYC).", "Our DFT code, r²SCAN DFPT Γ-point phonons, permittivity and Born charges with their ground state (4 atoms, 216 k-points, 1,000-point k-mesh for the density and further k-points of its own for the field's response): 79 s on 4 vCPUs (Intel Xeon 6975P-C).", "pydefect, finite-size charge corrections, 28 runs: 2 to 4 s each on 4 vCPUs, summing to 62 s.", "Its runs, timed or not, include those on the perfect crystal, and the semilocal search for the defect's structures."]}}